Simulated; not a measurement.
{"formula": "Ba6MgZn", "space_group": "I4/mmm", "property": "magnetic ground state among collinear orders", "method": {"name": "r²SCAN", "program": "dft", "known_error": "On metals with no moment on V to Ni or in an f shell in our tests, it told rightly whether a magnet has a net moment or is an antiferromagnet in 4 of 7, gave moments to 7 of 18 that have no magnetic order, and made weak magnets' moments several times too large. Its competing phases and elements may have used any of our builds. Put on one zero, their energies agreed within 0.13 meV per atom in nine of ten, but about one magnetic run in fifty ended in another state."}, "notes": ["The moments are spins alone, and a site's is that within a sphere whose radius is about 0.4 of its atom's shortest bond.", "A label such as Ba1 counts that element's sites, in the structure's order.", "r²SCAN can give a metal moments that are too large, or that the real one lacks, and can choose the wrong order."], "caution": "Some of these results are doubtful; see the notes after them.", "structure": {"cell": {"a": 6.12, "c": 22.217}, "sites": [["Ba", "4e", 0, 0, 0.2457], ["Ba", "8g", 0, 0.5, 0.0898], ["Mg", "2a", 0, 0, 0], ["Zn", "2b", 0, 0, 0.5]], "relaxed_in": "r²SCAN", "starting_structure": "a calculated one from the Alexandria database"}, "values": {"magnetic_order": "antiferromagnetic", "kind_of_order_is_decided_in_this_method": false, "net_moment_μB_per_formula_unit": 0.0, "site_moments_μB": {"Ba1": [0.15, -0.15], "Zn": [0.06, -0.06]}}, "ground_state": {"method": "r²SCAN", "program": "dft", "energy_above_hull_meV_per_atom": 23}, "notes_on_the_results": {"notes": ["By their coarse meshes of k-points, the list's energies can be several meV off.", "The magnetic order is undecided, since the orders that were compared may have ended in different structures or states. The values are for the one that ends lowest. Spins are opposed in half of the Ba1–Ba1 pairs at 4.33 Å and in all at 6.12 Å. The spins form alternating (110) layers, 4.3 Å apart.", "This is the lowest state found from seven collinear starts. The list's distances and energies, per magnetic atom, are from rougher runs with fewer k-points, on the structure relaxed from parallel spins. The order that ends lowest has half of Ba1–Ba1 at 4.33 Å and all at 6.12 Å opposed. With the two compared states relaxed and with the full k-points, this state lies 23 meV per magnetic atom below parallel spins. The list leaves out the state without moments, which lies at +55. The atoms that count as magnetic here are 1/3 of the Ba.", "In its magnetic order, a distortion strains the crystal by up to 0.6%, which is averaged out in the structure that is given.", "The spins lie far apart for so large a coupling. So the final difference probably comes from a distortion or a state that only one of the orders reached."]}}